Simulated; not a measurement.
{"formula": "Sr3FeSbO7", "space_group": "I4mm", "property": "Bader charges", "method": {"name": "r²SCAN+U (U = 2.5 eV on Fe), with Bader's analysis of the density", "program": "our DFT code", "known_error": "In our tests on over 100 crystals, our DFT code's and VASP's mean charges of an element differed by 0.01 e in the median, and by about 0.3 e at most, in perchlorates, where our DFT code's match a calculation with all the electrons."}, "notes": ["Sites are numbered by element in the order of the structure's list, and are given only where an element's atoms differ by 0.05 e or more.", "A Bader charge is not an oxidation state: in a salt it's usually smaller, and in an alloy it also counts how the atoms share the space.", "Our own script averages the atoms' charges, and gives any maximum of the density on a bond between two like atoms of a non-metal or metalloid to those atoms.", "The values leave out spin–orbit coupling.", "The remaining notes are on the crystal's structure and ground state.", "In our tests on oxides, the gap in r²SCAN with a U missed measured ones by 0.5 eV on average, and was about as often too wide as too narrow.", "r²SCAN+U can choose the wrong magnetic order, or give one to a crystal that really has none."], "structure": {"cell": {"a": 3.942, "c": 21.156}, "sites": [["Sr", "2a", 0, 0, 0], ["Sr", "2a", 0, 0, 0.1647], ["Sr", "2a", 0, 0, 0.3718], ["Fe", "2a", 0, 0, 0.5752], ["Sb", "2a", 0, 0, 0.7806], ["O", "2a", 0, 0, 0.4826], ["O", "2a", 0, 0, 0.6905], ["O", "2a", 0, 0, 0.8748], ["O", "4b", 0, 0.5, 0.085], ["O", "4b", 0, 0.5, 0.2858]], "relaxed_in": "r²SCAN+U (U = 2.5 eV on Fe)", "starting_structure": "a calculated one, made by putting other elements into a structure from the Materials Project or the Crystallography Open Database and relaxing it with the learned potential PET-OMat"}, "values": {"mean_charges_e": {"Sr": 1.61, "Fe": 1.85, "Sb": 3.1, "O": -1.4}, "charges_of_unlike_sites_e": {"O1": -1.44, "O2": -1.37, "O3": -1.4, "O4": -1.38, "O5": -1.41}, "mean_basin_volumes_Å3": {"Sr": 16.7, "Fe": 7.6, "Sb": 8.5, "O": 14.1}}, "ground_state": {"method": "r²SCAN+U", "program": "our DFT code", "energy_above_hull_meV_per_atom": 36, "magnetic_order": "antiferromagnetic"}, "run_times": {"this_property": ["Our DFT code, r²SCAN+U single point with Bader charges (24 atoms, 128 k-points, spin-polarised): 98 s on 16 vCPUs (AMD EPYC)."]}}